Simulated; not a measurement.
{"formula": "KAu2AsS4", "space_group": "I222", "property": "relaxed structure and formation energy", "method": {"name": "r²SCAN+rVV10", "program": "our DFT code"}, "notes": ["A learned potential took the relaxation's first steps, and DFT finished it. No distortion of lower symmetry was looked for, except any that an order of spins or orbitals brings, so the crystal may be unstable against one.", "The values with spin–orbit coupling rest on a further run, with no atom moved. All the others leave it out. In our tests on six compounds, our DFT code and VASP differed by 0.01 eV per atom on average in the coupling's effect on the formation energy.", "The hull is built from a list of measured and predicted phases of these elements, in the same method. Most of those were relaxed by a learned potential and then loosely by DFT, which in a few left the potential's cell as it was.", "In our tests the cohesive energies of 22 transition metals missed by 0.4 eV per atom on average, and a compound carries its elements' errors in proportion.", "The formation energy is relative to bcc K, fcc Au, grey As and orthorhombic S₈.", "Our list of phases has no other structure of this formula, so none was compared."], "caution": "Some of these results are doubtful; see the notes after them.", "values": {"formation_energy_eV_per_atom": -0.387, "energy_above_hull_meV_per_atom": 50, "cohesive_energy_eV_per_atom": 3.38, "band_gap_eV": 1.07, "gap_is_direct": true, "least_direct_gap_eV": 1.07, "density_g_per_cm3": 5.25, "volume_Å3_per_atom": 25.17, "magnetic_order": "none", "formation_energy_with_spin_orbit_eV_per_atom": -0.377, "band_gap_with_spin_orbit_eV": 1.04, "least_direct_gap_with_spin_orbit_eV": 1.04, "dimensions_of_bonding": 3, "is_polar": false, "nearest_neighbours_Å": {"As–S": 2.21, "Au–S": 2.32, "K–S": 3.32}, "neighbours": {"K": "8 S (4 at 3.32 and 4 at 3.50 Å)", "Au": "4 S (2 at 2.32 and 2 at 3.19 Å, the nearest two 171° apart) and 1 Au at 2.95 Å [AuS₄, with angles of 83, 101, 131 and 171°; 2 more S at 3.61 Å]", "As": "4 S at 2.21 Å [AsS₄ tetrahedron, angles 107 to 113°]", "S": "1 As at 2.21 Å, 2 Au at 2.32 and 3.19 Å and 2 K at 3.32 and 3.50 Å"}, "shortest_distances_of_other_pairs_Å": {"Au–As": 3.45}, "lowest_mixture_of_other_formulas": [{"formula": "AuS", "space_group": "C2/m", "share_of_atoms": 0.5, "formation_energy_eV_per_atom": -0.089, "structure_is_from": "our own calculations"}, {"formula": "KAsS2", "space_group": "Cc", "share_of_atoms": 0.5, "formation_energy_eV_per_atom": -0.784, "structure_is_by_analogy": true}], "energy_above_that_mixture_meV_per_atom": 50}, "structure": {"cell": {"a": 6.229, "b": 7.889, "c": 8.194}, "sites": [["K", "2a", 0, 0, 0], ["Au", "4j", 0, 0.5, 0.1799], ["As", "2c", 0, 0, 0.5], ["S", "8k", 0.1949, 0.1664, 0.3418]], "relaxed_in": "r²SCAN+rVV10", "before_relaxation": {"source": "a calculated one from the Alexandria database", "space_group": "I222", "cell": {"a": 6.295, "b": 8.237, "c": 8.542}, "sites": [["K", "2a", 0, 0, 0], ["Au", "4j", 0, 0.5, 0.175], ["As", "2c", 0, 0, 0.5], ["S", "8k", 0.1947, 0.1593, 0.3436]]}}, "notes_on_the_results": {"notes": ["Through its 4 S, Au shares corners with 4 Au (Au–S–Au 138°) and 4 As. Through its 4 S, As shares corners with 8 Au. That count leaves out K.", "No moments survive from a start with parallel spins.", "The band gap is direct, at the zone-boundary point k = (0, 0, 1). Here k is in the reciprocal axes of the conventional cell.", "At its size, the gap in r²SCAN+rVV10 is typically 20 to 40% too narrow, by our tests, and can be under half the real one."], "on_the_method": {"known_error": "On compounds with a large volume per atom in our tests, it missed measured formation enthalpies by 0.06 eV per atom and volumes by 1.7% on average. Its competing phases and elements may have used any of our builds. Put on one zero, their energies agreed within 0.13 meV per atom in nine of ten, but about one magnetic run in fifty ended in another state."}}, "run_times": {"relaxation_and_ground_state": ["The learned potential PET-MAD, first guess at the structure, which DFT may not use (8 atoms): 12 s on 4 vCPUs (AMD EPYC).", "Our DFT code, r²SCAN+rVV10 single point, 3 runs (8 atoms): from 8 s (32 k-points) to 22 s (45 k-points, spin-polarised) on 4 vCPUs (Intel Xeon), summing to 48 s.", "Our DFT code, r²SCAN+rVV10 relaxation (8 atoms, 45 k-points, 7 steps): 33 s on 4 vCPUs (Intel Xeon).", "Our DFT code, r²SCAN+rVV10 single point with band energies, 2 runs (8 atoms, 45 k-points): 9 s (bands at 4 k-points) and 18 s (bands at 51 k-points) on 4 vCPUs (Intel Xeon).", "Our DFT code, r²SCAN+rVV10+SOC single point with band energies (8 atoms, 32 k-points, bands at 9 k-points): 9 s on 16 vCPUs (Intel Xeon).", "Together these used 10 vCPU-minutes."]}}